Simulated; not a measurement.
{"material": "amorphous P₁₃Te₇₆Se₁₁", "nominal_atomic_percent": {"P": 13.0, "Se": 11.0, "Te": 76.0}, "how_its_cells_were_made": "A learned potential (a NEP) cooled 6 melts of about 100 atoms (starting temperature 1200 K) at 0.7 to 2.1 K/ps, under 0.3 GPa, and another, PET-MAD, annealed them. VASP, in r²SCAN+rVV10 without spin, then relaxed each glass's atoms and volume at 0 K. The melts were cooled under a load, which was chosen to bring six trial glasses near their measured densities. So fast a quench leaves more disorder than a real glass has, and the composition may really crystallise or unmix.", "cell": "Number 6 of 6. One cell's values scatter about the glass's.", "atoms_in_the_cell": {"P": 14, "Se": 11, "Te": 78}, "structure": {"method": "A learned potential's quench, last relaxed in r²SCAN+rVV10 by our DFT code.", "cubic_cell_side_angstrom": 15.182, "positions_angstrom": {"P": [[1.06, 2.33, 6.96], [2.48, 9.19, 14.19], [0.29, 2.77, 10.17], [10.82, 14.93, 0.93], [2.2, 6.98, 14.11], [1.97, 1.87, 8.92], [6.87, 1.65, 0.33], [8.22, 2.31, 3.32], [6.1, 3.26, 14.15], [9.62, 0.65, 3.83], [9.98, 1.29, 14.72], [11.88, 7.22, 8.11], [4.14, 9.2, 12.65], [8.37, 3.05, 1.23]], "Se": [[8.92, 14.38, 2.2], [0.29, 4.44, 6.78], [14.03, 1.03, 10.27], [13.72, 7.25, 6.69], [11.45, 1.3, 2.55], [8.07, 0.28, 14.04], [10.23, 6.22, 6.9], [8.64, 3.86, 4.79], [6.24, 7.08, 3.62], [8.01, 3.98, 13.11], [0.73, 10.03, 12.91]], "Te": [[0.7, 6.83, 0.96], [6.05, 6.85, 6.18], [7.96, 4.74, 9.14], [13.43, 5.73, 13.66], [11.56, 11.23, 2.57], [13.56, 0.8, 15.1], [7.63, 2.65, 10.94], [14.43, 9.68, 3.66], [6.48, 12.87, 4.54], [7.53, 1.25, 7.55], [12.42, 8.03, 4.65], [11.36, 4.59, 15.06], [2.6, 5.03, 11.48], [9.8, 8.6, 1.41], [2.94, 7.44, 2.65], [3.96, 10.98, 1.55], [5.36, 14.36, 7.76], [2.08, 2.58, 0.96], [9.9, 10.75, 11.84], [12.66, 5.21, 9.51], [6.79, 8.78, 10.2], [6.58, 10.06, 4.14], [10.97, 3.15, 8.82], [11.87, 11.23, 6.72], [10.23, 12.3, 4.74], [4.95, 14.67, 11.06], [1.34, 8.32, 4.87], [1.29, 11.87, 2.0], [14.55, 3.31, 0.82], [9.7, 10.0, 8.1], [5.47, 13.22, 1.97], [7.91, 7.83, 12.55], [3.39, 12.1, 7.64], [2.9, 10.36, 10.77], [7.49, 10.06, 1.41], [3.02, 4.68, 3.84], [1.35, 2.66, 12.44], [6.68, 12.43, 11.52], [1.1, 14.55, 5.11], [0.45, 7.0, 10.42], [11.96, 5.88, 2.39], [12.31, 1.66, 6.91], [3.87, 3.36, 9.56], [5.64, 6.33, 9.53], [4.92, 9.7, 7.03], [0.2, 14.9, 12.34], [5.93, 1.37, 3.77], [14.58, 13.3, 8.76], [10.29, 11.65, 14.46], [13.58, 13.85, 5.05], [15.08, 10.67, 8.02], [10.41, 14.66, 10.35], [3.1, 2.02, 5.47], [4.39, 0.24, 13.68], [5.82, 3.05, 6.03], [2.24, 13.76, 14.29], [2.58, 8.18, 9.03], [6.23, 4.58, 1.1], [9.49, 14.16, 7.71], [12.99, 12.17, 14.27], [3.32, 5.89, 6.29], [11.76, 1.12, 12.92], [12.07, 3.56, 4.86], [13.55, 13.29, 2.28], [5.29, 11.31, 13.61], [11.86, 12.36, 10.64], [2.3, 12.08, 4.93], [12.09, 8.0, 12.73], [7.43, 12.27, 7.85], [4.52, 6.89, 15.06], [1.76, 13.71, 10.29], [14.18, 9.72, 14.91], [14.79, 3.95, 4.3], [1.75, 14.99, 1.64], [10.08, 6.54, 11.33], [8.97, 8.38, 5.93], [13.8, 9.35, 10.14], [9.17, 6.37, 3.04]]}}, "density": {"method": "The volume that VASP's r²SCAN+rVV10 gave after the learned potential's quench.", "known_error": "It was about 4% under the measured density in 32 chalcogenide glasses and films.", "g_per_cm3": 5.34}, "thermal_conductivity": {"method": "Calculated by the harmonic theory of Allen and Feldman, in r²SCAN+rVV10 without spin, by our plane-wave PAW DFT code. That relaxed the cell's atoms again at its volume, to 0.003 eV/Å, and found its force constants by perturbation theory, at 300 eV and Γ. They were interpolated to 4×4×4 wavevectors. The long-ranged forces of the Born charges are left out in this cell, where the filled and empty levels at that k-point, which may be a defect's, lie within 0.5 eV, and the levels there are smeared by 0.05 eV. A mode's diffusivity sums its couplings to the others by the heat flux, and we gave that sum's delta function a Gaussian's standard deviation of 0.27 meV, which is four spacings of the lower half of the modes. The modes have Bose–Einstein statistics, and the structure is frozen at every temperature. Anharmonicity, the long free paths of sound waves, any electrons' heat and a film's interfaces are left out.", "known_error": "It usually reads low, and it failed its check on changes. For about 35 chalcogenide glasses and films at room temperature, it gave a median of about 0.75 of the measured value, and 0.6 to 1.15 for eight in ten. Most bulk selenides read about 0.7, as did Ge₂Sb₂Te₅, the best-measured film, while one laboratory's films and two Te-rich glasses mostly read high. It followed the changes among bulk Ge–Ga–Se glasses, but among like tellurides it did worse than assuming none. Other temperatures are unchecked, and many such glasses soften or crystallise below 600 K.", "at_300_k_w_per_m_k": 0.131, "along_x_y_and_z_at_300_k_w_per_m_k": [0.136, 0.127, 0.131], "by_temperature_w_per_m_k": {"100 K": 0.125, "150 K": 0.129, "200 K": 0.13, "250 K": 0.131, "300 K": 0.131, "400 K": 0.132, "500 K": 0.132, "600 K": 0.132}}, "notes_on_the_results": {"remarks": ["1 of the 6 melts showed Bragg peaks at first, and ended amorphous only when cooled again, faster."]}, "run_times": ["r²SCAN+rVV10 relaxation, perturbation theory and Allen–Feldman sums in our DFT code (103 atoms): 3,297 s on 16 vCPUs (AMD EPYC)."]}